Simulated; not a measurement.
{"formula": "K3Sb", "space_group": "Fm-3m", "property": "phonon spectrum", "method": {"name": "harmonic phonons by finite displacements in r²SCAN+rVV10", "program": "Our DFT code for the forces and phonopy 4.13 for the interpolation, with our own scripts for the force constants and sums", "known_error": "In our tests of r²SCAN, 11 of 136 crystals with a measured structure had an imaginary mode, and in 7 crystals whose lowest mode was at 20i to 73i cm⁻¹, VASP's lay within 9 cm⁻¹ of it."}, "notes": ["The LO–TO splitting is from Born charges and ε∞ found by perturbation theory in our DFT code with r²SCAN.", "The optical frequencies at Γ are without the shift of the longitudinal modes.", "The zone's boundary is listed only where a wave doubles the cell.", "A negative frequency is an imaginary one.", "The values leave out spin–orbit coupling.", "The remaining notes are on the crystal's structure and ground state.", "The gap in r²SCAN+rVV10 is typically 20 to 30% too narrow, by our tests.", "With spin–orbit coupling a gap in r²SCAN+rVV10 is usually too narrow, so it needn't be nearer the real one than the gap without."], "caution": "Some of these results are doubtful; see the notes after them.", "values": {"has_imaginary_modes": null, "highest_frequency_cm-1": 145, "optical_frequencies_at_gamma_cm-1": [66, 66, 66, 119, 119, 119, 121, 121, 121], "highest_longitudinal_frequency_at_gamma_cm-1": 132, "frequencies_at_zone_boundary_cm-1": {"X": [-9, -9, 60, 75, 75, 89, 94, 95, 95, 138, 140, 140], "L": [44, 44, 49, 49, 53, 85, 111, 118, 118, 125, 125, 137]}, "dispersion_cm-1": {"(ζ, 0, 0)": {"ζ = 0": [0, 0, 0, 66, 66, 94, 119, 119, 121, 121, 121, 132], "ζ = 1/4*": [25, 25, 26, 59, 59, 93, 116, 116, 117, 126, 126, 132], "ζ = 1/2": [43, 43, 46, 47, 47, 92, 106, 110, 110, 133, 133, 134], "ζ = 3/4*": [21, 21, 57, 65, 65, 93, 95, 102, 102, 137, 138, 138], "ζ = 1": [-9, -9, 60, 75, 75, 89, 94, 95, 95, 138, 140, 140]}, "(ζ, ζ, 0)": {"ζ = 0": [0, 0, 0, 66, 66, 94, 119, 119, 121, 121, 121, 132], "ζ = 1/4*": [13, 35, 47, 53, 67, 79, 114, 118, 122, 124, 125, 134], "ζ = 1/2": [14, 32, 57, 65, 70, 76, 104, 109, 119, 123, 130, 142], "ζ = 3/4*": [3, 36, 42, 73, 76, 84, 94, 99, 110, 128, 137, 143], "ζ = 1": [-9, -9, 60, 75, 75, 89, 94, 95, 95, 138, 140, 140]}, "(ζ, ζ, ζ)": {"ζ = 0": [0, 0, 0, 66, 66, 94, 119, 119, 121, 121, 121, 132], "ζ = 1/8*": [14, 14, 32, 65, 65, 85, 119, 119, 122, 122, 123, 132], "ζ = 1/4": [27, 27, 60, 60, 61, 69, 118, 118, 118, 123, 123, 136], "ζ = 3/8*": [37, 37, 55, 55, 56, 80, 112, 118, 118, 125, 125, 138], "ζ = 1/2": [44, 44, 49, 49, 53, 85, 111, 118, 118, 125, 125, 137]}}, "density_of_states": {"bin_width_cm-1": 10, "percent_of_modes": [0, 3, 6, 7, 7, 5, 7, 8, 6, 6, 8, 11, 11, 10, 5], "percent_imaginary": 0.1}, "mean_frequency_cm-1": null, "zero_point_energy_meV_per_atom": null, "vibrational_entropy_J_per_K_mol_atoms": null, "isochoric_heat_capacity_J_per_K_mol_atoms": null}, "structure": {"cell": {"a": 8.382}, "sites": [["K", "4a", 0, 0, 0], ["K", "8c", 0.25, 0.25, 0.25], ["Sb", "4b", 0.5, 0.5, 0.5]], "relaxed_in": "r²SCAN+rVV10", "starting_structure": "a measured one from the Crystallography Open Database"}, "ground_state": {"method": "r²SCAN+rVV10", "program": "our DFT code", "energy_above_hull_meV_per_atom": 0, "magnetic_order": "none"}, "notes_on_the_results": {"notes": ["The force constants are from frozen waves at 8 distinct wavevectors, on a superlattice that is at least 23 Å across. One more wave was calculated, where the interpolation was imaginary.", "It isn't settled whether any mode is imaginary. The lowest calculated mode is 9i cm⁻¹ at X. That mode's stiffness is within the calculation's noise of zero. It has 77% of its kinetic energy on K and 23% on Sb, and moves the atoms mostly across the wavevector. K moves furthest.", "The sums over the modes don't count as values, since they need every mode to be real, which is in doubt. With every imaginary mode, which is 0.1% of all, taken as a real one of the same size, the sums over the zone give a mean frequency of 87 cm⁻¹, a zero-point energy of 16.1 meV per atom, and at 298 K an entropy of 50.4 and a heat capacity of 24.5 J/(K·mol of atoms).", "The dispersion's lines are in the reciprocal axes of the conventional cell, and run from Γ up to the wave that doubles the primitive cell. A point with * is interpolated, which is least sure for the lowest branches, and can make a real mode imaginary. At ζ = 0 the longitudinal modes have their shift for that direction. Here the interpolation may well make the lowest modes too soft."]}, "run_times": {"this_property": ["Our DFT code, r²SCAN+rVV10 single point, 4 runs (4 atoms): from 10 s to 30 s (both of those: 256 k-points) on 4 vCPUs (AMD EPYC), summing to 74 s.", "Our DFT code, r²SCAN+rVV10 single point, 17 runs: from 11 s (8 atoms, 128 k-points) to 52 s (16 atoms, 64 k-points) on 16 vCPUs, summing to 6.2 min.", "Our DFT code, r²SCAN DFPT permittivity and Born charges with their ground state (4 atoms, 6×6×6 k-mesh, further k-points of its own for the field's response): 18 s on 4 vCPUs (AMD EPYC).", "phonopy, phonon spectrum and thermal properties from given force constants (4 atoms): 1 s on 4 vCPUs (Intel Xeon).", "phonopy, phonon density of states from given force constants (4 atoms): 2 s on 4 vCPUs (AMD EPYC).", "phonopy, phonon dispersion from given force constants (4 atoms): 1 s on 4 vCPUs (Intel Xeon).", "Together these used 1.7 vCPU-hours."]}}